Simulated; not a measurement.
{"formula": "Y6GaAs2", "space_group": "P-62m", "property": "relaxed structure and formation energy", "method": {"name": "r²SCAN+rVV10", "program": "dft", "known_error": "On compounds with a large volume per atom in our tests, it missed measured formation enthalpies by 0.06 eV per atom and volumes by 1.7% on average. Its competing phases and elements may have used any of our builds. Put on one zero, their energies agreed within 0.13 meV per atom in nine of ten, but about one magnetic run in fifty ended in another state."}, "notes": ["A learned potential took the relaxation's first steps, and DFT finished it. No distortion of lower symmetry was looked for, except any that an order of spins or orbitals brings, so the crystal may be unstable against one.", "The hull is built from a list of measured and predicted phases of these elements, in the same method. Most of those were relaxed by a learned potential and then loosely by DFT, which in a few left the potential's cell as it was.", "In our tests the cohesive energies of 22 transition metals missed by 0.4 eV per atom on average, and a compound carries its elements' errors in proportion.", "The states at the Fermi level are averaged over about 0.1 eV.", "A label such as Y1 counts that element's sites, in the structure's order.", "Our list of phases has no other structure of this formula, so none was compared.", "r²SCAN+rVV10 can give a metal moments that are too large, or that the real one lacks, and can choose the wrong order."], "structure": {"cell": {"a": 7.849, "c": 4.273}, "sites": [["Y", "3f", 0.4129, 0, 0], ["Y", "3g", 0.7481, 0, 0.5], ["Ga", "1a", 0, 0, 0], ["As", "2d", "1/3", "2/3", 0.5]], "relaxed_in": "r²SCAN+rVV10", "before_relaxation": {"source": "a calculated one from the Alexandria database", "space_group": "P-62m", "cell": {"a": 7.95, "c": 4.236}, "sites": [["Y", "3f", 0.4105, 0, 0], ["Y", "3g", 0.7451, 0, 0.5], ["Ga", "1a", 0, 0, 0], ["As", "2d", "1/3", "2/3", 0.5]]}}, "values": {"formation_energy_eV_per_atom": -0.928, "energy_above_hull_meV_per_atom": 69, "cohesive_energy_eV_per_atom": 4.84, "band_gap_eV": 0.0, "states_at_fermi_level_per_eV_per_atom": 0.59, "unenhanced_sommerfeld_coefficient_mJ_per_K2_per_mol_of_atoms": 1.4, "density_g_per_cm3": 5.49, "volume_Å3_per_atom": 25.33, "magnetic_order": "ferromagnetic", "kind_of_order_is_decided_in_this_method": true, "net_moment_μB_per_formula_unit": 6.07, "dimensions_of_bonding": 3, "is_polar": false, "nearest_neighbours_Å": {"Y–Ga": 2.91, "Y–As": 2.99}, "neighbours": {"Y1": "4 As at 3.19 Å, 1 Ga at 3.24 Å and 6 Y (2 at 3.39 and 4 at 3.54 Å)", "Y2": "2 Ga at 2.91 Å, 2 As at 2.99 Å and 8 Y (2 at 3.39, 2 at 3.42 and 4 at 3.54 Å)", "Ga": "9 Y (6 at 2.91 and 3 at 3.24 Å) [tricapped trigonal prism]", "As": "9 Y (3 at 2.99 and 6 at 3.19 Å)"}, "lowest_mixture_of_other_formulas": [{"formula": "YAs", "space_group": "Fm-3m", "share_of_atoms": 0.444, "formation_energy_eV_per_atom": -1.831, "structure_is_from": "the Materials Project"}, {"formula": "Y3Ga2", "space_group": "I4/mcm", "share_of_atoms": 0.278, "formation_energy_eV_per_atom": -0.662, "structure_is_from": "the Materials Project"}, {"formula": "Y", "share_of_atoms": 0.278}], "energy_above_that_mixture_meV_per_atom": 69}, "notes_on_the_results": {"notes": ["Through its 4 As, Y1 shares edges with 8 Y, and corners with 16 Y (Y–As–Y 70 to 138°). Through its 2 As, Y2 shares edges with 2 Y, and corners with 12 Y (Y–As–Y 70 to 138°). That count leaves out Ga.", "The formation energy is relative to hcp Y (ferromagnetic in r²SCAN+rVV10, unlike the real metal; the moments lower that metal by about 40 meV per Y atom), α-Ga and grey As."]}, "run_times": {"relaxation_and_ground_state": ["The learned potential PET-MAD, first guess at the structure, which DFT may not use (9 atoms): 17 s on 4 vCPUs (AMD EPYC).", "r²SCAN+rVV10 single point, 5 runs (9 atoms): from 7 s (225 k-points, light settings) to 29 s (324 k-points, spin-polarised, light settings) on 4 vCPUs (AMD EPYC), summing to 97 s.", "r²SCAN+rVV10 single point, 13 runs (spin-polarised): from 12 s (9 atoms, 225 k-points, light settings) to 68 s (18 atoms, 162 k-points, light settings) on 16 vCPUs, summing to 6.2 min.", "r²SCAN+rVV10 relaxation, 3 runs (spin-polarised): from 15 s (9 atoms, 225 k-points, 5 steps) to 61 s (18 atoms, 135 k-points, 6 steps) on 16 vCPUs, summing to 2.0 min.", "r²SCAN+rVV10 single point (9 atoms, 225 k-points, spin-polarised, light settings): 1.8 min on 4 vCPUs (AMD EPYC).", "r²SCAN+rVV10 single point with band energies (9 atoms, 576 k-points, bands at 116 k-points, spin-polarised): 30 s on 16 vCPUs (AMD EPYC).", "Together these used 2.5 vCPU-hours."]}}